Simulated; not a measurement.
{"formula": "TaV4Ru5", "space_group": "P4/mmm", "property": "Mössbauer parameters", "of": {"nucleus": "99Ru"}, "method": {"name": "r²SCAN", "program": "dft", "known_error": "In our tests its isomer shifts missed 11 measured ones by 0.06 mm/s on average, of a range of 1.9."}, "notes": ["The parameters are for atoms at rest. Velocities are for the γ ray of 89.4 keV. The coupling is eQVzz, for the excited level's tabulated quadrupole moment Q of +231 mb (Stone, IAEA, INDC(NDS)-0833, 2021). A site's number counts its element's sites in the structure's order.", "The hyperfine field rests on the calculated magnetic order, leaves out its orbital and dipolar parts, which can be as large, and isn't given as a value. In our tests on two oxides, with parallel spins, it was 0.9 and 2.9 times the measured one.", "The isomer shift is against Ru metal, from the density at the nucleus by a straight line that is fitted to the measured shifts of 11 sites. Four of those are complex ions, which we calculated in salts of our own choice. We haven't compared this nucleus's calculated couplings with measured ones.", "Spin–orbit coupling is left out, which can move the gradients at and beside Ta. In our tests it moved some heavy elements' by next to nothing, and Bi's in Bi₂Se₃ by over half.", "The gradients are those of the magnetic state, whose order, uneven filling of the orbitals or slight distortion can give a site a gradient or an asymmetry that the structure's symmetry forbids.", "The remaining notes are on the crystal's structure and ground state.", "r²SCAN can give a metal moments that are too large, or that the real one lacks, and can choose the wrong order."], "caution": "The crystal's structure or ground state is in some doubt; see the notes after the results.", "values": {"sites": {"Ru1": {"isomer_shift_mm_per_s": 0.09, "quadrupole_coupling_mm_per_s": 0.18, "Vzz_1e21_V_per_m2": 2.32, "asymmetry": 0, "Vzz_axis": "along c", "contact_hyperfine_field_T": null}, "Ru2": {"isomer_shift_mm_per_s": 0.06, "quadrupole_coupling_mm_per_s": -0.45, "Vzz_1e21_V_per_m2": -5.85, "asymmetry": 0, "Vzz_axis": "along c", "contact_hyperfine_field_T": null}, "Ru3": {"isomer_shift_mm_per_s": 0.09, "quadrupole_coupling_mm_per_s": 0.09, "Vzz_1e21_V_per_m2": 1.1, "asymmetry": 0, "Vzz_axis": "along c", "contact_hyperfine_field_T": null}}, "mean_isomer_shift_mm_per_s": 0.08}, "structure": {"cell": {"a": 2.953, "c": 15.914}, "sites": [["Ta", "1a", 0, 0, 0], ["V", "2g", 0, 0, 0.2095], ["V", "2g", 0, 0, 0.4039], ["Ru", "1d", 0.5, 0.5, 0.5], ["Ru", "2h", 0.5, 0.5, 0.1244], ["Ru", "2h", 0.5, 0.5, 0.3103]], "relaxed_in": "r²SCAN", "starting_structure": "a calculated one from the Alexandria database"}, "ground_state": {"method": "r²SCAN", "program": "dft", "energy_above_hull_meV_per_atom": 46, "magnetic_order": "ferromagnetic", "kind_of_order_is_decided_in_this_method": false}, "notes_on_the_results": {"notes": ["At Ru1 the calculation gives a contact hyperfine field of −5.1 T, counted as positive along the crystal's net spin moment.", "At Ru2 the calculation gives a contact hyperfine field of +0.4 T, counted as positive along the crystal's net spin moment.", "At Ru3 the calculation gives a contact hyperfine field of −3.2 T, counted as positive along the crystal's net spin moment.", "By Löwdin's projections, Ru1's d orbitals hold 7.35 electrons, and dxy + dx²−y² − (dxz + dyz)/2 − dz² is +0.02, with z along the axis of Vzz; Ru2's d orbitals hold 7.31 electrons, and dxy + dx²−y² − (dxz + dyz)/2 − dz² is −0.09, with z along the axis of Vzz; Ru3's d orbitals hold 7.34 electrons, and dxy + dx²−y² − (dxz + dyz)/2 − dz² is +0.02, with z along the axis of Vzz. These counts move charge from anions to cations, so they compare only between sites with like neighbours, and to about 0.03 electron. A positive imbalance makes Vzz more positive, but uneven p orbitals, which aren't counted, often outweigh it.", "The remaining notes are on the crystal's structure and ground state.", "The magnetic order is undecided, since the lowest states are too close to rank with confidence."]}, "run_times": {"this_property": ["r²SCAN single point with electric field gradients, 2 runs (10 atoms, spin-polarised): 56 s (1,350 k-points) and 78 s (2,904 k-points) on 16 vCPUs (AMD EPYC).", "r²SCAN single point (10 atoms, 676 k-points, spin-polarised): 28 s on 16 vCPUs (AMD EPYC).", "Together these used 43 vCPU-minutes."]}}